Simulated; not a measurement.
{"formula": "Y4N2S3", "space_group": "Pnnm", "property": "spin–orbit splittings at the band edges", "method": {"name": "r²SCAN with spin–orbit coupling", "program": "dft", "known_error": "In our tests on 11 semiconductors with no atom heavier than tellurium, r²SCAN's split-off energies were typically 5% under the measured ones (in Carrier and Wei, arXiv:cond-mat/0403409), while its gaps are usually too narrow, and its spin splittings have had only one test against measurement (Sakano et al., arXiv:1205.3005)."}, "notes": ["The bands, and so the gap, were made self-consistent with spin–orbit coupling, with no atom moved.", "The crystal has an inversion, which with time reversal keeps every level twofold, so no band's spins are split.", "Coordinates of k are in the reciprocal axes of the conventional cell.", "The remaining notes are on the crystal's structure and ground state.", "The gap in r²SCAN is typically 20 to 30% too narrow, by our tests."], "values": {"r²SCAN_gap_without_the_coupling_eV": 1.5, "r²SCAN_gap_with_the_coupling_eV": 1.5, "valence_top_at": "near k = (0.5, 0.37, 0.5)", "conduction_bottom_at": "Γ", "valence_spin_splitting_meV": 0, "valence_spin_splitting_coefficient_α_eV_Å": 0, "conduction_spin_splitting_meV": 0, "conduction_spin_splitting_coefficient_α_eV_Å": 0}, "structure": {"cell": {"a": 6.567, "b": 14.654, "c": 3.807}, "sites": [["Y", "4g", 0.213, 0.4366, 0], ["Y", "4g", 0.2849, 0.1552, 0], ["N", "4g", 0.1231, 0.5835, 0], ["S", "2a", 0, 0, 0], ["S", "4g", 0.2974, 0.7972, 0]], "relaxed_in": "r²SCAN", "starting_structure": "a calculated one from the Materials Project"}, "ground_state": {"method": "r²SCAN", "program": "dft", "energy_above_hull_meV_per_atom": 42, "magnetic_order": "none"}, "notes_on_the_results": {"notes": ["Without the coupling, neither edge is a threefold level that lies clear of the other bands, so no split-off energy is given.", "The remaining notes are on the crystal's structure and ground state.", "The crystal lies 42 meV per atom above another structure of this formula, one from the Materials Project in space group C2/m."]}, "run_times": {"this_property": ["r²SCAN+SOC single point with band energies (18 atoms, 24 k-points, with a search for the band edges over many further k-points): 24 s on 16 vCPUs (AMD EPYC)."]}}